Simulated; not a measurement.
{"formula": "SnF4", "space_group": "I4/mmm", "property": "relaxed structure and ground state", "method": {"name": "BLYP", "program": "dft", "in_general": "The crystal is relaxed with density functional theory in a plane-wave PAW code, using BLYP, a GGA functional, with spin. DFT starts from a learned potential's guess (PET-MAD or PET-OMat) where that lies near the starting structure, and from the starting structure too where the guess goes far. A few collinear magnetic orders are tried wherever a moment survives, and the relaxation keeps the starting symmetry unless such an order lowers it. All this is at 0 K, for perfectly ordered crystals, without zero-point energy, spin–orbit coupling, a Hubbard U or long-range dispersion forces."}, "caution": "Some of these results are doubtful; see the notes after them.", "values": {"volume_Å3_per_atom": 16.85, "density_g_per_cm3": 3.84, "formation_energy_eV_per_atom": -2.348, "band_gap_eV": 3.22, "least_direct_gap_eV": 3.48, "magnetic_order": "none"}, "structure": {"cell": {"a": 4.194, "c": 9.581}, "sites": [["Sn", "2a", 0, 0, 0], ["F", "4c", 0, 0.5, 0], ["F", "4e", 0, 0, 0.199]], "relaxed_in": "BLYP", "starting_structure": "a measured one from the Crystallography Open Database", "before_relaxation": {"space_group": "I4/mmm", "cell": {"a": 4.05, "c": 7.93}, "sites": [["Sn", "2a", 0, 0, 0], ["F", "4c", 0, 0.5, 0], ["F", "4e", 0, 0, 0.237]]}}, "measured": ["Measured at an unlisted temperature: a = 4.050 Å and c = 7.930 Å (Naturwissenschaften 49, 254, 1962; COD 1528582). The relaxed volume is 29.6% larger. In the measured cell, the relaxed fractional coordinates put every atom within 0.31 Å of its measured place."], "notes_on_the_results": {"notes": ["Relaxed SnF₄: space group I4/mmm, 5 atoms in the primitive cell, 16.85 Å³ per atom, 3.84 g/cm³", "Neighbours: Sn has 6 F (2 at 1.91 and 4 at 2.10 Å) [SnF₆ octahedron]. F1 has 2 Sn at 2.10 Å (180° apart). F2 has 1 Sn at 1.91 Å.", "The strongest bonds, judged by their lengths, form layers, and the shortest contact between those is F–F at 3.12 Å.", "Formation energy: −2.348 eV per atom, from grey Sn (space group Fd-3m) and F₂ molecules.", "Magnetism: no moments survive from a start with parallel spins.", "Band gap (BLYP): 3.22 eV, indirect, from the zone-boundary point k = (0.5, 0.5, 0) to Γ. The least direct gap is 3.48 eV, at Γ. Here k is in the reciprocal axes of the conventional cell."], "on_the_method": {"caveats": ["Its layers, chains or molecules are all but unbound in this functional, so its volume probably depends on where the relaxation stopped."]}}, "run_times": {"this_calculation": ["BLYP single point (5 atoms, 128 k-points, spin-polarised): 4 s on 4 vCPUs (Intel Xeon).", "BLYP relaxation, 3 runs (5 atoms): from 4 s (128 k-points, 2 steps) to 8 s (128 k-points, 13 steps) on 4 vCPUs, summing to 19 s.", "BLYP single point with band energies, 2 runs (5 atoms, 128 k-points): 3 s (bands at 7 k-points) and 4 s (bands at 70 k-points) on 4 vCPUs (AMD EPYC).", "Together these used 2.0 vCPU-minutes."]}}